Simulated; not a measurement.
{"formula": "MoSe2", "space_group": "P6_3/mmc", "property": "pair of antisites", "of": {"defect": "Mo and Se on each other's sites", "ends_as": "another defect, in which an exchanged atom lies far from the site that it was given", "charge": 0}, "method": {"name": "r²SCAN+rVV10 supercell, relaxed in a fixed cell", "program": "dft", "known_error": "It wasn't checked against measurement; in seven tests a larger cell changed it by up to 0.34 eV, and may change it by more where the two atoms aren't neighbours or leave their sites."}, "notes": ["Two nearby atoms of unlike elements, from among Mo and Se, were exchanged in a supercell of 72 atoms that repeats every 11.5 Å, and all atoms were relaxed in the fixed cell.", "Only the neutral defect was calculated, though in a crystal with a gap a charged one may cost less.", "The remaining notes are on the crystal's structure and ground state.", "A real form can lie above another if it is made at high pressure or temperature. DFT can also misrank two forms, as r²SCAN puts rutile above anatase, and hcp Co above bcc."], "caution": "The crystal's structure or ground state is in some doubt; see the notes after the results.", "structure": {"cell": {"a": 3.309, "c": 13.224}, "sites": [["Mo", "2b", 0, 0, 0.25], ["Se", "4f", "1/3", "2/3", 0.1248]], "relaxed_in": "r²SCAN+rVV10", "starting_structure": "a calculated one from the Materials Project"}, "values": {"energy_to_exchange_two_nearby_atoms_eV": 7.86}, "ground_state": {"method": "r²SCAN+rVV10", "program": "dft", "energy_above_hull_meV_per_atom": 6, "magnetic_order": "none"}, "notes_on_the_results": {"notes": ["The cheapest pair is Mo–Se (2.53 Å), whose exchange takes 7.86 eV.", "The exchanged Se ends 1.3 Å from the site that it was given, so the energy is that of what the swap turns into, and not of a plain pair of antisites. The distances that shorten by 0.4 Å or more, to under 3.6 Å, are 2 Mo–Se from 3.31 to 2.62 Å, 1 Mo–Mo from 4.16 to 3.46 Å, 1 Mo–Se from 3.81 to 3.17 Å and 2 Se–Se from 4.16 to 3.43 Å. Besides, 1 Se and 1 Mo move by 1.0 to 1.3 Å.", "The crystal's gap in r²SCAN+rVV10 is 1.06 eV, and the swap leaves 4.0 empty states in it, about 0.7 eV above the valence band. Its filled levels lie up to about 0.1 eV above the valence band.", "A learned potential (PET-OMat) finds that Mo–Se (2.53 Å) goes back, so DFT started that pair from the undistorted crystal. Also relaxed: Mo–Se (4.16 Å) from a pushed guess, 1.15 eV higher; Mo–Se (4.16 Å) from its first guess, 1.45 eV higher. The relaxation kept any symmetry that the pair has, which may be all that stops its atoms from going back.", "The remaining notes are on the crystal's structure and ground state.", "The crystal lies 6 meV per atom above another structure of this formula, one from the Materials Project in space group R3m.", "At its size, the gap in r²SCAN+rVV10 is typically 20 to 40% too narrow, by our tests, and can be under half the real one."]}, "run_times": {"this_property": ["The learned potential PET-OMat, relaxations of a supercell with an antisite pair, 2 runs (72 atoms, 1 defect position): 20 to 60 s each on 16 vCPUs (AMD EPYC).", "r²SCAN+rVV10 relaxation in a fixed cell, 5 runs (72 atoms, 2×2×2 k-mesh): from 82 s (7 steps) to 3.0 min (9 steps) on 16 vCPUs (AMD EPYC), summing to 9.8 min.", "r²SCAN+rVV10 single point, 8 runs (72 atoms): from 63 s (18 k-points) to 4.2 min (2×2×2 k-mesh, spin-polarised) on 16 vCPUs, summing to 15 min.", "r²SCAN+rVV10 single point, 2 runs (6 atoms): 5 s (96 k-points) and 7 s (216 k-points) on 4 vCPUs (AMD EPYC).", "Together these used 7.0 vCPU-hours.", "Its runs, timed or not, include those on the perfect crystal."]}}